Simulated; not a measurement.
{"formula": "Ba4BiInO8", "space_group": "Cmmm", "property": "Seebeck coefficient against doping and temperature", "of": {"carriers": "electrons"}, "method": {"name": "Boltzmann equation at a constant relaxation time, on HSE06's bands with spin–orbit coupling, as our own script fitted them to its levels and r²SCAN's", "program": "The DFT code and BoltzTraP2 26.3.1", "known_error": "In our only tests with gaps over 1 eV in r²SCAN, on three oxides and TiCoSb, whose gaps reach 2.2 eV, it fell short of all 14 measured coefficients, typically by a third."}, "notes": ["BoltzTraP2 interpolated the bands from 141 k-points that symmetry leaves distinct, and misses further points near the edges by about 2 meV.", "Each mass is that of one parabolic band with as many electrons and the same conductivity or Seebeck coefficient.", "The values without an axis are for grains of all orientations side by side.", "While one sign of carrier conducts, the coefficient depends on how the relaxation time changes with energy, and not on its length. The second set of values has scattering in proportion to the density of states, which in doped crystals missed measurements by more, nearly always falling short, and sometimes had the wrong sign.", "The highest power factor is sought among the dopings of 10¹⁷ to 10²¹ per cm³ that give the coefficient the carriers' own sign, and leave the Fermi level within 0.5 eV of the gap.", "Doping only moves the Fermi level in the static crystal's bands, which is crude at 10²¹ per cm³. Phonon drag and polarons are left out, and whether the crystal can be so doped or so heated isn't calculated.", "The remaining notes are on the crystal's structure and ground state.", "The gap of an oxide of Zn, Cd, In or tetravalent Sn in r²SCAN is often half the real one."], "structure": {"cell": {"a": 6.022, "b": 13.324, "c": 6.026}, "sites": [["Ba", "4i", 0, 0.3556, 0], ["Ba", "4j", 0, 0.1472, 0.5], ["Bi", "2a", 0, 0, 0], ["In", "2c", 0.5, 0, 0.5], ["O", "4i", 0, 0.1596, 0], ["O", "4j", 0, 0.3395, 0.5], ["O", "8o", 0.2465, 0, 0.2436]], "relaxed_in": "r²SCAN", "starting_structure": "a calculated one, made by putting other elements into a structure from the Materials Project or the Crystallography Open Database and relaxing it with the learned potential PET-OMat"}, "values": {"net_doping_per_cm3": [1e+18, 1e+19, 1e+20, 1e+21], "seebeck_coefficient_microvolt_per_K": {"300 K": [-409, -218, -72, -25], "600 K": [-501, -306, -132, -47], "900 K": [-560, -363, -181, -67]}, "seebeck_coefficient_with_scattering_by_density_of_states_microvolt_per_K": {"300 K": [-358, -172, -40, -9], "600 K": [-445, -251, -81, -7], "900 K": [-496, -299, -116, -13]}, "seebeck_coefficient_by_axis_microvolt_per_K": {"a": {"300 K": [-412, -221, -76, -32], "600 K": [-508, -313, -141, -58], "900 K": [-573, -376, -195, -80]}, "b": {"300 K": [-405, -213, -65, 18], "600 K": [-489, -293, -114, 22], "900 K": [-534, -336, -147, 16]}, "c": {"300 K": [-412, -221, -76, -31], "600 K": [-508, -312, -140, -56], "900 K": [-572, -375, -194, -78]}}, "conductivity_over_relaxation_time_1e18_per_ohm_m_s": {"300 K": [0.052, 0.51, 4.7, 27], "600 K": [0.048, 0.48, 4.4, 27], "900 K": [0.044, 0.43, 4.0, 26]}, "conductivity_over_relaxation_time_by_axis_1e18_per_ohm_m_s": {"a": {"300 K": [0.051, 0.51, 4.8, 37], "600 K": [0.049, 0.49, 4.6, 36], "900 K": [0.046, 0.46, 4.4, 36]}, "b": {"300 K": [0.057, 0.56, 4.7, 10], "600 K": [0.05, 0.49, 4.2, 10], "900 K": [0.041, 0.41, 3.5, 9.7]}, "c": {"300 K": [0.048, 0.48, 4.5, 34], "600 K": [0.046, 0.45, 4.3, 33], "900 K": [0.043, 0.43, 4.1, 32]}}, "fermi_level_above_the_conduction_band_bottom_eV": {"300 K": [-0.06, 0.01, 0.14, 0.47], "600 K": [-0.17, -0.05, 0.12, 0.46], "900 K": [-0.31, -0.13, 0.08, 0.45]}, "conductivity_mass_in_electron_masses": {"300 K": [0.54, 0.55, 0.6, 1.0], "600 K": [0.59, 0.59, 0.64, 1.1], "900 K": [0.65, 0.65, 0.7, 1.1]}, "seebeck_mass_in_electron_masses": {"300 K": [0.52, 0.52, 0.53, 0.83], "600 K": [0.53, 0.53, 0.55, 0.79], "900 K": [0.56, 0.56, 0.58, 0.76]}, "highest_power_factor_over_relaxation_time_1e10_W_per_m_K2_s": {"300 K": 2.9, "600 K": 7.7, "900 K": 14}, "doping_at_that_power_factor_per_cm3": {"300 K": 3e+19, "600 K": 9e+19, "900 K": 2e+20}, "seebeck_coefficient_at_that_power_factor_microvolt_per_K": {"300 K": -134, "600 K": -137, "900 K": -132}, "gap_of_these_bands_eV": 2.68}, "ground_state": {"method": "r²SCAN", "program": "dft", "energy_above_hull_meV_per_atom": 0, "magnetic_order": "none"}, "notes_on_the_results": {"notes": ["The bands are r²SCAN's, corrected by a fit to HSE06's own levels at 50 k-points. Near the edges the fit misses a point that is left out of it by about 7 meV, on average.", "The bands have a gap of 2.68 eV, against a gap of 1.95 eV in r²SCAN with spin–orbit coupling.", "Within 0.3 eV of their bottom, the conduction bands have minima at Γ (one valley)."]}, "run_times": {"this_property": ["r²SCAN+SOC single point with band energies, 5 runs (14 atoms, 36 k-points): from 10 s (bands at 8 k-points) to 1.7 min (bands at 118 k-points) on 16 vCPUs, summing to 2.5 min.", "Gaussian-process model of a hybrid's correction to the bands, 4 runs: 1 s each on 4 vCPUs (AMD EPYC), summing to 4 s.", "HSE06+SOC single point with band energies, 3 runs (14 atoms, 3×3×3 k-mesh, light settings): from 1.7 min to 2.2 min (both of those: bands at 12 k-points) on 16 vCPUs (Intel Xeon), summing to 6.1 min.", "BoltzTraP2, band interpolation and Boltzmann transport (14 atoms, 11 bands, 141 irreducible k-points): 3 s on 4 vCPUs (AMD EPYC).", "BoltzTraP2, band interpolation and search for valleys (14 atoms, 11 bands, 141 irreducible k-points): 2 s on 4 vCPUs (AMD EPYC).", "Together these used 2.3 vCPU-hours."]}}